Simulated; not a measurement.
{"formula": "CuAlGeSe4", "space_group": "I-4", "property": "surface energy and band edges", "of": {"face": "(0 0 1)", "terminations": ["Al, with 2 Se at 1.28 Å beneath it as cut", "2 Se, with CuGe at 1.41 Å beneath it as cut"]}, "method": {"name": "r²SCAN on a slab", "program": "dft"}, "notes": ["The cut breaks 6.5 Al–Se (2.41 Å) bonds per nm², for the two new faces together.", "The slab's two sides differ, so its energy and stress are their means, and any pair of numbers is in the order of the terminations.", "The slab is bare and stoichiometric. A learned potential (PET-OMat) chose its cut.", "The remaining notes are on the crystal's structure and ground state.", "r²SCAN puts Cu's and Ag's filled d levels too high, so such a compound's gap is typically 0.6 to 1.1 eV too narrow, and can close."], "caution": "Some of these results are doubtful; see the notes after them.", "structure": {"cell": {"a": 5.526, "c": 10.735}, "sites": [["Cu", "2a", 0, 0, 0], ["Al", "2c", 0, 0.5, 0.25], ["Ge", "2b", 0, 0, 0.5], ["Se", "8g", 0.2359, 0.2582, 0.6312]], "relaxed_in": "r²SCAN", "starting_structure": "a calculated one from the Materials Project", "slab": {"atoms": 56, "thickness_A": 21.5, "surface_cell": {"a": 7.82, "b": 7.82, "gamma": 90.0}}}, "values": {"mean_surface_energy_J_per_m2": null, "ionisation_energy_eV": null, "electron_affinity_eV": null}, "ground_state": {"method": "r²SCAN", "program": "dft", "energy_above_hull_meV_per_atom": 0, "magnetic_order": "none"}, "notes_on_the_results": {"notes": ["As cut, the slab has an electric field inside, from a polar cut or from charge that passes between its sides, and it wasn't relaxed. Another termination of this face needn't have one. Such a field tilts a slab's levels, and makes its energy depend on its thickness. So its figures are unreliable, and none is given as a value."], "on_the_method": {"known_error": "None applies, since it gives no value."}}, "run_times": {"this_property": ["The learned potential PET-OMat, first guess at the structure, which DFT may not use (7 atoms): 11 s on 4 vCPUs (AMD EPYC).", "The learned potential PET-OMat, screening and relaxations of candidate slabs, 4 runs (at most 128 atoms): from 73 s (1 face) to 7.3 min (14 faces) on 16 vCPUs, summing to 12 min.", "r²SCAN single point, 35 runs: from 17 s (42 atoms, 6 k-points, cell with vacuum) to 7.2 min (84 atoms, 35 k-points, cell with vacuum) on 16 vCPUs (AMD EPYC), summing to 56 min.", "r²SCAN single point, 7 runs: from 12 s (7 atoms, 112 k-points) to 26 s (14 atoms, 56 k-points) on 4 vCPUs (AMD EPYC), summing to 2.1 min.", "r²SCAN relaxation in a fixed cell, 7 runs (cell with vacuum): from 71 s (42 atoms, 6 k-points, 13 steps) to 4.2 min (84 atoms, 20 k-points, 5 steps) on 16 vCPUs (AMD EPYC), summing to 16 min.", "r²SCAN single point with band energies, 2 runs (cell with vacuum): 2.9 min (56 atoms, 18 k-points, bands at 22 k-points) and 4.5 min (84 atoms, 15 k-points, bands at 17 k-points) on 16 vCPUs (AMD EPYC).", "r²SCAN single point with band energies, 2 runs (7 atoms, bands at 1 k-point): 7 s (4×4×4 k-mesh) and 9 s (5×5×5 k-mesh) on 4 vCPUs (AMD EPYC).", "HSE06 single point with band energies (7 atoms, 5×5×5 k-mesh, bands at 4 k-points): 32 s on 16 vCPUs (AMD EPYC).", "HSE06 single point, 3 runs (6 k-points, cell with vacuum): from 2.8 min (42 atoms) to 8.7 min (56 atoms) on 16 vCPUs (AMD EPYC), summing to 19 min.", "Together these used 30 vCPU-hours.", "These runs were for 9 cuts of its faces together."]}}